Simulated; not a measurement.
{"step": "Hf–O + H₂ → Hf–H + H–O", "site": "one of the stack's own Hf–O bonds", "place": "1.7 Å into the amorphous HfO₂ from interface 1, amorphous InGa₃Zn₂O₈ under amorphous HfO₂", "stack": "amorphous HfO₂ on amorphous InGa₃Zn₂O₈", "series": ["the step X–Y + H₂ → X–H + H–Y (X and Y are the bond's own atoms), at the bonds of one interface in a stack of amorphous HfO₂ on amorphous InGa₃Zn₂O₈, at interface 1, amorphous InGa₃Zn₂O₈ under amorphous HfO₂"], "model": "The clean cell has 260 atoms and is 11.0 × 11.0 Å in the plane. It repeats 14 Å of amorphous InGa₃Zn₂O₈ and 12 Å of amorphous HfO₂, with no vacuum. The periodic stack has 14 Å of amorphous InGa₃Zn₂O₈ and 12 Å of amorphous HfO₂, with two abrupt interfaces and no hydrogen. Both glasses were melted and quenched together, with walls to keep their cations from mixing, on the learned potential NEP89, and then annealed on the learned potential PET-MAD, while a restraint kept the layers from polarising along the normal. This one was chosen from 8 that r²SCAN relaxed, by their energies, gaps, built-in fields and odd coordinations. It was quenched as InGaZnO₄, and Ga then replaced half of the In, evenly in depth and on the sites with fewer neighbours. r²SCAN aged it by keeping whichever of 601 local disturbances lowered it, and relaxed its atoms and its period at a fixed area. The glass rearranged on that replacement, with atoms moving by up to 2.3 Å, so a site may have other neighbours than in the InGaZnO₄ stack. It is one model of many possible local structures.", "method": "Plane-wave PAW DFT in our DFT code, with waves that fade out about a cutoff of 510 eV and end at 561, the one k-point (¼, ¼, ¼) and 0.01 eV of Gaussian smearing. A model of springs sketched routes for this step, with its possible partners and the sides from which they meet. PET-MAD and another learned potential followed those, and proposed 2 routes. The meta-GGA r²SCAN took a single point at each one's top, and relaxed the ends of each, with all atoms free in a fixed lattice. It ran a climbing-image nudged elastic band of five inner images on 1 of them. The screened hybrid HSE06 then relaxed that route's ends and band again. The values in the double range-separated hybrid HISS are single points on HSE06's structures. The values in r²SCAN+rVV10 and the GGA RPBE are single points on r²SCAN's structures. The periodic images of each stage's fitted dipole are removed by this study's own model of layered dielectrics. Every functional's start, top and end were solved with a search for lower electronic states. This is one step at one site of one model, and another mechanism can be lower. The energies have no vibrations, tunnelling or temperature.", "known_errors": "Against 10 measured activation energies of H₂'s reaction with dangling bonds and of the H's loss, with zero-point terms, HSE06 was 0.35 eV off on average (16% of their size). That missed our marks, but beat predicting no change between like cases. The others' mean misses were: HISS 0.36 eV (17%), r²SCAN 0.39 eV (18%). At the Si and Ge of a channel, its barriers counted from H₂ in the gas were on average 0.33 eV too low (21%), and its energies to free an H atom 0.48 eV too high (18%). Some of the measured barriers count from H₂ dissolved in the oxide, which could move that first error by 0.1 eV (6%) either way. Those are all in Si, SiGe, SiC or SiO₂, and no other material's, passivant's or step's energy was checked. In 162 cases drawn at random, a wider search from another seed found a top over 0.1 eV lower in r²SCAN for 11, by up to 1.05 eV (65% of its barrier). In 124 cases, VASP's r²SCAN barrier on the same structures differed by 0.01 eV on average (0.9%).", "notes": ["The two paths differ in whether O67–Hf145 changes, so some of the functionals' spread may come from that."], "conventions": "The reaction energy is the end's less the start's. Each is this route's own local minimum, with the reactants or the products side by side, and their lowest form can lie well under it. Atoms keep their numbers in the clean stack, but for added ones and the site's own H, which follow those, and z runs across the layers. Each near atom is given in one periodic image, so a bond may cross the cell's edge. An IAO charge is an atom's charge in our DFT code's intrinsic atomic orbitals.", "bonds_in_HSE06": {"broken": ["O117–Hf164", "Hf164–O201", "Hf166–O221", "H261–H262"], "formed": ["O67–Hf145", "O117–H262", "Hf164–H261", "Hf173–O201", "Hf174–H261", "Hf178–O242"]}, "barrier_eV": {"HSE06": 1.3, "HISS": 1.37, "r²SCAN": 1.32, "r²SCAN+rVV10": 1.3, "RPBE": 1.28}, "reverse_barrier_eV": {"HSE06": 0.71, "HISS": 0.76, "r²SCAN": 0.65, "r²SCAN+rVV10": 0.66, "RPBE": 0.68}, "reaction_energy_eV": {"HSE06": 0.59, "HISS": 0.61, "r²SCAN": 0.66, "r²SCAN+rVV10": 0.64, "RPBE": 0.6}, "eV over the neutral site alone and H₂ in the gas": {"start": {"HSE06": 0.43, "HISS": 0.35, "r²SCAN": 0.35, "r²SCAN+rVV10": 0.23, "RPBE": 0.86}, "top": {"HSE06": 1.73, "HISS": 1.72, "r²SCAN": 1.66, "r²SCAN+rVV10": 1.53, "RPBE": 2.14}, "end": {"HSE06": 1.02, "HISS": 0.96, "r²SCAN": 1.01, "r²SCAN+rVV10": 0.87, "RPBE": 1.47}}, "agreement_of_the_functionals": {"spread_of_the_barrier": "0.09 eV, or 7% of HSE06's barrier", "all_give_the_reaction_energy_one_sign": true}, "paths": {"HSE06": {"distance_along_it_angstrom": [0.0, 1.23, 3.27, 5.49, 6.93, 8.6, 10.42], "uncorrected_energy_eV": [0.0, 0.06, 0.45, 0.93, 1.3, 0.97, 0.59], "lengths_angstrom": {"O67–Hf145": [2.9, 2.92, 2.93, 2.78, 2.54, 2.44, 2.44], "O117–Hf164": [2.32, 2.3, 2.27, 2.86, 3.26, 3.41, 3.41], "O117–Hf174": [1.98, 1.98, 1.97, 1.92, 1.98, 2.07, 2.06], "O117–H262": [2.27, 2.79, 2.28, 1.84, 1.19, 0.97, 0.96], "Hf164–O201": [2.31, 2.33, 2.36, 2.26, 2.35, 3.21, 3.24], "Hf164–H261": [4.94, 4.05, 3.56, 2.61, 1.98, 1.93, 1.9], "Hf166–O221": [2.72, 2.7, 2.69, 2.79, 2.83, 3.07, 3.11], "Hf173–O201": [3.23, 3.23, 3.2, 3.33, 3.37, 2.29, 2.28], "Hf174–H261": [3.77, 2.99, 2.66, 2.53, 2.58, 1.99, 1.94], "Hf178–O242": [3.09, 3.02, 2.71, 2.57, 2.5, 2.34, 2.3], "H261–H262": [0.75, 0.75, 0.74, 0.75, 0.99, 1.77, 3.1]}}, "r²SCAN": {"distance_along_it_angstrom": [0.0, 1.59, 3.58, 5.44, 6.82, 8.4, 10.12], "uncorrected_energy_eV": [0.0, 0.21, 0.59, 0.92, 1.32, 1.07, 0.66], "lengths_angstrom": {"O117–Hf164": [2.33, 2.28, 2.31, 2.91, 3.28, 3.41, 3.41], "O117–H262": [2.27, 2.67, 2.08, 1.85, 1.17, 0.97, 0.97], "Hf164–O201": [2.33, 2.37, 2.37, 2.27, 2.38, 3.19, 3.23], "Hf164–H261": [4.94, 3.9, 3.38, 2.49, 1.98, 1.92, 1.9], "Hf166–O221": [2.79, 2.77, 2.81, 2.87, 2.91, 3.11, 3.13], "Hf173–O201": [3.22, 3.2, 3.18, 3.33, 3.31, 2.31, 2.3], "Hf174–H261": [3.77, 2.87, 2.62, 2.51, 2.48, 1.99, 1.93], "Hf178–O242": [3.09, 2.92, 2.62, 2.56, 2.46, 2.33, 2.3], "H261–H262": [0.75, 0.74, 0.74, 0.75, 1.01, 1.9, 3.11]}}}, "hydrogen's_vibrations_in_r²SCAN": {"moving_atoms_with_all_others_held": ["H261", "H262"], "harmonic_modes_per_cm": {"start": [304, 442, 467, 637, 667, 4275], "top": ["328i", 733, 971, 1466, 1588, 1819], "end": [696, 812, 837, 983, 1884, 3586], "H₂ in the gas": [4437]}, "zero_point_energy_to_add_eV": {"barrier": {"H": -0.013, "D": -0.009}, "top_over_H₂_in_the_gas": {"H": 0.13, "D": 0.09}, "reverse_barrier": {"H": -0.138, "D": -0.097}, "reaction_energy": {"H": 0.124, "D": 0.088}}}, "rates": {"about": "Estimates as (kT/h) exp(−barrier/kT), with any zero-point term above, and with no entropy or tunnelling. They are for atoms that already lie as at that end, so the supply of a reactant isn't in them. A barrier under 0.15 eV has none, nor has a path with no top between its ends, or an end that is held or that lies over a dip. The isotope ratio is from the harmonic partition functions of the modes above. An error of 0.1 eV is a factor of 18 at 125 °C, and of 6 at 400 °C.", "forward at 125 °C": {"log10_per_second": {"HSE06": -3.4, "HISS": -4.3, "r²SCAN": -3.6, "r²SCAN+rVV10": -3.4, "RPBE": -3.1}, "spread_in_decades": 1.2, "rate_over_that_with_D_for_every_moving_H": 2.0}, "forward at 400 °C": {"log10_per_second": {"HSE06": 3.5, "HISS": 3.0, "r²SCAN": 3.4, "r²SCAN+rVV10": 3.5, "RPBE": 3.7}, "spread_in_decades": 0.7, "rate_over_that_with_D_for_every_moving_H": 1.9}, "reverse at 125 °C": {"log10_per_second": {"HSE06": 5.7, "HISS": 5.0, "r²SCAN": 6.4, "r²SCAN+rVV10": 6.3, "RPBE": 6.1}, "spread_in_decades": 1.4, "rate_over_that_with_D_for_every_moving_H": 3.7}, "reverse at 400 °C": {"log10_per_second": {"HSE06": 8.9, "HISS": 8.5, "r²SCAN": 9.3, "r²SCAN+rVV10": 9.2, "RPBE": 9.1}, "spread_in_decades": 0.8, "rate_over_that_with_D_for_every_moving_H": 2.4}}, "electrons_in_HSE06": {"gap of amorphous InGa₃Zn₂O₈, eV": 2.86, "start": {"iao_charges": {"H261": 0.01, "H262": -0.01, "O117": -0.77, "Hf174": 1.58}}, "top": {"iao_charges": {"H261": -0.23, "H262": 0.24, "O117": -0.74, "Hf174": 1.6}, "localised orbitals over the valence edge of amorphous InGa₃Zn₂O₈": [{"eV": 0.91, "spin": "both", "filling": 1.0, "largest_shares": {"H261": 0.26, "O117": 0.21, "O198": 0.07, "H262": 0.06}}]}, "end": {"iao_charges": {"H261": -0.31, "H262": 0.39, "O117": -0.75, "Hf174": 1.54}, "localised orbitals over the valence edge of amorphous InGa₃Zn₂O₈": [{"eV": 0.79, "spin": "both", "filling": 1.0, "largest_shares": {"H261": 0.25, "O198": 0.18, "O64": 0.12, "O201": 0.09}}]}}, "ends_in_HSE06": {"start": [{"atom": "H261", "bonds_angstrom": {"H262": 0.75}}, {"atom": "H262", "bonds_angstrom": {"H261": 0.75}}, {"atom": "O117", "bonds_angstrom": {"Hf174": 1.983, "Hf178": 2.063, "Hf164": 2.325}, "bond_angles_degrees": [101.0, 103.4, 122.3]}, {"atom": "Hf174", "bonds_angstrom": {"O117": 1.983, "O210": 2.009, "O130": 2.01, "O201": 2.017, "O257": 2.145}}], "end": [{"atom": "H261", "bonds_angstrom": {"Hf164": 1.902, "Hf174": 1.939}, "bond_angles_degrees": [137.2]}, {"atom": "H262", "bonds_angstrom": {"O117": 0.965}}, {"atom": "O117", "bonds_angstrom": {"H262": 0.965, "Hf174": 2.056, "Hf178": 2.154}, "bond_angles_degrees": [100.1, 107.9, 121.7]}, {"atom": "Hf174", "bonds_angstrom": {"H261": 1.939, "O201": 2.001, "O130": 2.011, "O117": 2.056, "O210": 2.097, "O257": 2.179}}]}, "near_atoms_in_HSE06_angstrom": {"start": {"H262": [0.97, 0.03, -2.0], "H261": [0.9, 0.55, -2.53], "O117": [0.2, -0.62, 0.04], "Hf174": [-1.42, -1.62, -0.5], "Hf164": [-0.24, -0.02, 2.24], "O88": [1.37, -1.34, 2.16], "O73": [0.89, 2.3, 0.54], "O201": [-1.7, -1.65, 1.49], "Hf178": [2.04, -1.53, 0.25], "Zn57": [1.82, 1.96, -1.11], "O130": [-2.8, -0.34, -1.22], "O193": [2.99, 0.33, 0.05], "O84": [-2.15, 2.35, -0.63], "O198": [-1.58, 1.57, 1.97], "O257": [-0.92, -1.57, -2.59], "O85": [0.5, 2.79, -2.25], "Zn41": [-1.4, 2.52, -2.41], "O113": [2.72, -1.48, -1.71], "O137": [1.43, -3.49, -0.25], "Ga11": [-2.35, -0.53, -3.06], "O210": [-1.33, -3.6, -0.84], "O221": [-0.97, -0.89, 3.88], "O237": [3.51, 1.84, -2.16], "Zn51": [0.16, -2.1, -4.01], "O227": [1.06, 1.35, -4.46], "O114": [1.33, -3.45, -3.11], "O89": [-3.97, -3.09, -0.08], "O242": [4.43, -3.49, 0.19], "Hf173": [-2.46, -4.65, 0.54], "Ga12": [2.46, 0.31, -4.92], "Hf166": [0.48, -2.31, 5.69], "Hf145": [2.59, -1.26, 8.23], "O67": [1.32, 1.16, 9.18]}, "top, those over 0.1 Å from the start": {"H262": [0.0, 0.0, 0.0], "H261": [-0.66, 0.56, 0.47], "O117": [0.47, -0.89, -0.63], "Hf174": [-1.34, -1.7, -0.58], "Hf164": [-0.28, 0.14, 2.37], "O88": [1.33, -1.14, 1.92], "O73": [0.95, 2.4, 0.55], "O201": [-1.54, -1.61, 1.44], "Hf178": [2.22, -1.67, 0.14], "Zn57": [1.92, 1.9, -1.06], "O193": [3.05, 0.3, -0.04], "O198": [-1.61, 1.77, 2.18], "O257": [-1.1, -1.78, -2.71], "O85": [0.54, 2.62, -2.23], "Zn41": [-1.36, 2.43, -2.37], "O113": [2.79, -1.49, -1.84], "O137": [1.36, -3.56, -0.28], "O210": [-1.41, -3.68, -0.81], "O221": [-1.09, -0.79, 3.9], "O227": [1.06, 1.25, -4.45], "O89": [-4.14, -3.23, -0.04], "O242": [4.15, -3.25, 0.06], "Hf173": [-2.46, -4.75, 0.63], "Hf145": [2.54, -1.16, 8.29], "O67": [1.42, 0.97, 9.1]}, "end, those over 0.1 Å from the start": {"H262": [0.87, -0.87, -1.74], "H261": [-0.98, -0.02, 0.61], "O117": [0.61, -0.76, -0.82], "Hf174": [-1.29, -1.51, -0.6], "Hf164": [-0.22, 0.25, 2.33], "O88": [1.27, -1.14, 1.81], "O73": [0.83, 2.25, 0.66], "O201": [-1.92, -2.25, 1.15], "Hf178": [2.31, -1.66, 0.15], "Zn57": [1.85, 1.82, -0.98], "O193": [3.07, 0.33, -0.02], "O198": [-1.64, 1.73, 2.11], "O257": [-0.97, -1.48, -2.75], "O85": [0.56, 2.62, -2.2], "O113": [2.77, -1.41, -1.87], "Ga11": [-2.44, -0.47, -3.1], "O210": [-1.36, -3.55, -1.06], "O221": [-1.2, -0.81, 3.64], "Zn51": [0.04, -2.17, -4.13], "O227": [1.08, 1.25, -4.41], "O89": [-4.26, -3.17, -0.03], "O242": [4.04, -3.18, 0.03], "Hf173": [-2.41, -4.38, 0.52], "Hf145": [2.52, -1.17, 8.32], "O67": [1.44, 0.88, 9.07]}}, "run_times": ["r²SCAN relaxation in our DFT code (260 atoms): 227 s on 16 vCPUs (AMD EPYC).", "r²SCAN single point with a search for lower states in our DFT code, 4 runs (260 to 262 atoms): 178 to 273 s each on 32 vCPUs (AMD EPYC, Intel Xeon).", "sketches of the reaction's routes from a model of springs: 4 s on 2 vCPUs (AMD EPYC).", "searches for saddles and their ends with a learned potential, and not DFT (262 atoms): 40 s on one shared H100.", "r²SCAN single point in our DFT code, 2 runs (262 atoms): 69 to 89 s each on 16 vCPUs (AMD EPYC).", "r²SCAN relaxation of a reaction's end in our DFT code, 4 runs (262 atoms): 174 to 412 s each on 16 vCPUs (AMD EPYC, Intel Xeon).", "search of the reaction's routes with the learned potential PET-MAD (262 atoms): 1,228 s on 16 vCPUs (AMD EPYC).", "r²SCAN elastic band in our DFT code (262 atoms): 1,196 s on 32 vCPUs (AMD EPYC).", "HSE06 relaxation in our DFT code (260 atoms): 405 s on 32 vCPUs (AMD EPYC).", "HSE06 single point with a search for lower states in our DFT code (260 atoms): 1,134 s on 32 vCPUs (AMD EPYC).", "HSE06 relaxation of a reaction's end in our DFT code, 2 runs (262 atoms): 20 to 21 s each on one H200.", "HSE06 elastic band in our DFT code (262 atoms): 208 s on one H200.", "HSE06 single point with a search for lower states in our DFT code, 3 runs (262 atoms): 59 to 68 s each on one H200.", "HISS single point with a search for lower states in our DFT code, 3 runs (262 atoms): 87 to 114 s each on one H200.", "HISS single point with a search for lower states in our DFT code (260 atoms): 1,857 s on 32 vCPUs (Intel Xeon).", "RPBE single point with a search for lower states in our DFT code, 4 runs (260 to 262 atoms): 84 to 167 s each on 32 vCPUs (AMD EPYC, Intel Xeon).", "r²SCAN+rVV10 single point with a search for lower states in our DFT code, 4 runs (260 to 262 atoms): 112 to 389 s each on 32 vCPUs (AMD EPYC, Intel Xeon).", "r²SCAN displacements of hydrogen in our DFT code, 3 runs (262 atoms): 420 to 1,229 s each on 16 vCPUs (AMD EPYC, Intel Xeon)."]}